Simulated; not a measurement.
{"formula": "MgZr4Co2In4", "space_group": "P2/m", "property": "electric field gradients and quadrupole couplings", "method": {"name": "r²SCAN", "program": "dft", "known_error": "These runs use the DFT code's usual PAW data, as the ground state did."}, "notes": ["The gradients are for atoms at rest. Vzz is the tensor's principal value of largest size. A coupling is the size of eQVzz/h, for the isotope's tabulated quadrupole moment Q (Stone, IAEA, INDC(NDS)-0833, 2021). A site's number counts its element's sites in the structure's order.", "Spin–orbit coupling is left out, which can move the gradients at and beside In. In our tests it moved some heavy elements' by next to nothing, and Bi's in Bi₂Se₃ by over half.", "The remaining notes are on the crystal's structure and ground state.", "r²SCAN puts the magnetic metals Cr, Fe and Co too low in energy beside many of their compounds, so one that has been made can seem unstable, most of all where that element is among its competing phases.", "r²SCAN can give a metal moments that are too large, or that the real one lacks, and can choose the wrong order."], "caution": "Some of these results are doubtful; see the notes after them.", "structure": {"cell": {"a": 7.592, "b": 3.27, "c": 9.023, "beta": 92.75}, "sites": [["Mg", "1a", 0, 0, 0], ["Zr", "2n", 0.2949, 0.5, 0.5628], ["Zr", "2n", 0.328, 0.5, 0.1583], ["Co", "2m", 0.4296, 0, 0.3671], ["In", "2m", 0.0464, 0, 0.3275], ["In", "2m", 0.3328, 0, 0.8613]], "relaxed_in": "r²SCAN", "starting_structure": "a calculated one, made by putting other elements into a structure from the Materials Project or the Crystallography Open Database and relaxing it with the learned potential PET-OMat"}, "values": {"sites": {"Mg": {"Vzz_1e21_V_per_m2": -2.8, "asymmetry": 0.41, "isotope": "25Mg", "quadrupole_coupling_size_MHz": 13.5, "highest_NQR_line_MHz": 3.92}, "Zr1": {"Vzz_1e21_V_per_m2": -4.34, "asymmetry": 0.85, "isotope": "91Zr", "quadrupole_coupling_size_MHz": 18.5, "highest_NQR_line_MHz": 5.01}, "Zr2": {"Vzz_1e21_V_per_m2": -5.38, "asymmetry": 0.79, "isotope": "91Zr", "quadrupole_coupling_size_MHz": 22.9, "highest_NQR_line_MHz": 6.26}, "Co": {"Vzz_1e21_V_per_m2": 7.64, "asymmetry": 0.51, "isotope": "59Co", "quadrupole_coupling_size_MHz": 77.6, "highest_NQR_line_MHz": 16.2}, "In1": {"Vzz_1e21_V_per_m2": -11.3, "asymmetry": 0.11, "isotope": "115In", "quadrupole_coupling_size_MHz": 211, "highest_NQR_line_MHz": 35.1}, "In2": {"Vzz_1e21_V_per_m2": -13.8, "asymmetry": 0.11, "Vzz_axis": "towards a neighbouring Co", "isotope": "115In", "quadrupole_coupling_size_MHz": 258, "highest_NQR_line_MHz": 42.9}}}, "ground_state": {"method": "r²SCAN", "program": "dft", "energy_above_hull_meV_per_atom": 39, "magnetic_order": "ferrimagnetic"}, "notes_on_the_results": {"notes": ["At Mg, Zr1, Zr2 and Co, a coarser mesh of k-points may change the gradient by up to a quarter, or by 0.04 × 10²¹ V/m² where it is small.", "The gradients are those of the magnetic state, whose order, uneven filling of the orbitals or slight distortion can give a site a gradient or an asymmetry that the structure's symmetry forbids. Where it makes a site's atoms differ, the largest is given. Vzz runs from −5.38 to −5.18 at Zr2. An NQR line leaves out the hyperfine field of that order, which would split it.", "Where the asymmetry is near 1, Vzz's sign and axis say little."]}, "run_times": {"this_property": ["r²SCAN single point with electric field gradients (22 atoms, 420 k-points, spin-polarised): 12 min on 16 vCPUs (Intel Xeon).", "r²SCAN single point with electric field gradients on a coarser k-mesh as a check (22 atoms, 208 k-points, spin-polarised): 3.4 min on 16 vCPUs (Intel Xeon).", "Together these used 4.1 vCPU-hours."]}}